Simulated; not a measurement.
{"formula": "V5S8", "space_group": "C2/m", "property": "shifts of the vibrations at Γ with pressure", "method": {"name": "harmonic modes at Γ, from force constants by displacements in r²SCAN, in cells with 1% less and more volume, with the shape and atoms relaxed, in the same magnetic order", "program": "The DFT code, with our own scripts for the modes and their slopes", "known_error": "We haven't tested a magnet's slopes against measurement, but in 14 insulators without moments, half of 62 measured slopes, all under 10 cm⁻¹ per GPa, were met within 0.4."}, "notes": ["A Grüneisen parameter is −d ln ν/d ln V, and a slope is that times the frequency over the bulk modulus, both at zero pressure and 0 K.", "In our tests, two codes' Grüneisen parameters differed by up to 0.15 for lines above 170 cm⁻¹, and mostly by up to 0.4 for those from 90 to 150, and none under 90 was compared. For a line near 90 cm⁻¹ that pressure softens fast, they were −5.9 and −4.4.", "Polar modes are taken at their transverse frequencies.", "The magnetic order lowers the symmetry, and so splits some lines. Their means are given.", "The cell's angles change too, so the axes' changes needn't add up to the volume's.", "The remaining notes are on the crystal's structure and ground state.", "r²SCAN can choose the wrong magnetic order, or give one to a crystal that really has none."], "caution": "The crystal's structure or ground state is in some doubt; see the notes after the results.", "values": {"highest_mode_slope_cm-1_per_GPa": 3.4, "highest_mode_gruneisen_parameter": 0.54, "least_gruneisen_parameter_of_modes_from_50_cm-1": 0.35, "modes": [{"frequency_cm-1": 140, "symmetry": "Bg", "allowed_in": "Raman", "gruneisen_parameter": 0.4, "slope_cm-1_per_GPa": 0.8, "kinetic_energy_and_motion": "V 52%, S 48%"}, {"frequency_cm-1": 148, "symmetry": "Ag", "allowed_in": "Raman", "gruneisen_parameter": 1.0, "slope_cm-1_per_GPa": 2.1, "kinetic_energy_and_motion": "V 57%, S 43%"}, {"frequency_cm-1": 154, "symmetry": "Bg", "allowed_in": "Raman", "gruneisen_parameter": 1.0, "slope_cm-1_per_GPa": 2.3, "kinetic_energy_and_motion": "V 76%, S 24%"}, {"frequency_cm-1": 158, "symmetry": "Au", "allowed_in": "infrared", "gruneisen_parameter": 0.6, "slope_cm-1_per_GPa": 1.4, "kinetic_energy_and_motion": "V 67%, S 33%"}, {"frequency_cm-1": 161, "symmetry": "Bu", "allowed_in": "infrared", "gruneisen_parameter": 1.7, "slope_cm-1_per_GPa": 3.9, "kinetic_energy_and_motion": "V 76%, S 24%"}, {"frequency_cm-1": 169, "symmetry": "Bu", "allowed_in": "infrared", "gruneisen_parameter": 1.0, "slope_cm-1_per_GPa": 2.4, "kinetic_energy_and_motion": "V 78%, S 22%"}, {"frequency_cm-1": 189, "symmetry": "Ag", "allowed_in": "Raman", "gruneisen_parameter": 0.92, "slope_cm-1_per_GPa": 2.5, "kinetic_energy_and_motion": "V 64%, S 36%"}, {"frequency_cm-1": 195, "symmetry": "Au", "allowed_in": "infrared", "gruneisen_parameter": 1.45, "slope_cm-1_per_GPa": 4.1, "kinetic_energy_and_motion": "V 85%, S 15%"}, {"frequency_cm-1": 205, "symmetry": "Bg", "allowed_in": "Raman", "gruneisen_parameter": 0.89, "slope_cm-1_per_GPa": 2.6, "kinetic_energy_and_motion": "V 70%, S 30%"}, {"frequency_cm-1": 220, "symmetry": "Bu", "allowed_in": "infrared", "gruneisen_parameter": 1.41, "slope_cm-1_per_GPa": 4.5, "kinetic_energy_and_motion": "V 81%, S 19%"}, {"frequency_cm-1": 222, "symmetry": "Bu", "allowed_in": "infrared", "gruneisen_parameter": 1.2, "slope_cm-1_per_GPa": 3.8, "kinetic_energy_and_motion": "S 54%, V 46%"}, {"frequency_cm-1": 225, "symmetry": "Ag", "allowed_in": "Raman", "gruneisen_parameter": 0.71, "slope_cm-1_per_GPa": 2.3, "kinetic_energy_and_motion": "S 62%, V 38%"}, {"frequency_cm-1": 252, "symmetry": "Au", "allowed_in": "infrared", "gruneisen_parameter": 0.94, "slope_cm-1_per_GPa": 3.4, "kinetic_energy_and_motion": "S 97%"}, {"frequency_cm-1": 253, "symmetry": "Bg", "allowed_in": "Raman", "gruneisen_parameter": 1.22, "slope_cm-1_per_GPa": 4.5, "kinetic_energy_and_motion": "S 77%, V 23%; stretches V–S"}, {"frequency_cm-1": 255, "symmetry": "Ag", "allowed_in": "Raman", "gruneisen_parameter": 0.35, "slope_cm-1_per_GPa": 1.3, "kinetic_energy_and_motion": "S 67%, V 33%"}, {"frequency_cm-1": 259, "symmetry": "Bg", "allowed_in": "Raman", "gruneisen_parameter": 1.15, "slope_cm-1_per_GPa": 4.3, "kinetic_energy_and_motion": "S 88%"}, {"frequency_cm-1": 260, "symmetry": "Bu", "allowed_in": "infrared", "gruneisen_parameter": 1.2, "slope_cm-1_per_GPa": 4.5, "kinetic_energy_and_motion": "S 71%, V 29%"}, {"frequency_cm-1": 266, "symmetry": "Au", "allowed_in": "infrared", "gruneisen_parameter": 0.85, "slope_cm-1_per_GPa": 3.3, "kinetic_energy_and_motion": "S 73%, V 27%"}, {"frequency_cm-1": 273, "symmetry": "Ag", "allowed_in": "Raman", "gruneisen_parameter": 1.13, "slope_cm-1_per_GPa": 4.4, "kinetic_energy_and_motion": "S 86%"}, {"frequency_cm-1": 280, "symmetry": "Bu", "allowed_in": "infrared", "gruneisen_parameter": 1.48, "slope_cm-1_per_GPa": 6.0, "kinetic_energy_and_motion": "S 82%, V 18%; stretches V–S"}, {"frequency_cm-1": 282, "symmetry": "Au", "allowed_in": "infrared", "gruneisen_parameter": 1.09, "slope_cm-1_per_GPa": 4.4, "kinetic_energy_and_motion": "S 82%, V 18%; stretches V–S"}, {"frequency_cm-1": 283, "symmetry": "Ag", "allowed_in": "Raman", "gruneisen_parameter": 1.28, "slope_cm-1_per_GPa": 5.2, "kinetic_energy_and_motion": "S 71%, V 29%; stretches V–S"}, {"frequency_cm-1": 289, "symmetry": "Bg", "allowed_in": "Raman", "gruneisen_parameter": 1.05, "slope_cm-1_per_GPa": 4.4, "kinetic_energy_and_motion": "S 96%"}, {"frequency_cm-1": 293, "symmetry": "Bu", "allowed_in": "infrared", "gruneisen_parameter": 1.32, "slope_cm-1_per_GPa": 5.6, "kinetic_energy_and_motion": "S 50%, V 50%; stretches V–S"}, {"frequency_cm-1": 312, "symmetry": "Bg", "allowed_in": "Raman", "gruneisen_parameter": 1.15, "slope_cm-1_per_GPa": 5.2, "kinetic_energy_and_motion": "S 84%, V 16%; stretches V–S"}, {"frequency_cm-1": 323, "symmetry": "Ag", "allowed_in": "Raman", "gruneisen_parameter": 0.85, "slope_cm-1_per_GPa": 4.0, "kinetic_energy_and_motion": "S 92%"}, {"frequency_cm-1": 324, "symmetry": "Bu", "allowed_in": "infrared", "gruneisen_parameter": 1.08, "slope_cm-1_per_GPa": 5.0, "kinetic_energy_and_motion": "S 83%, V 17%; stretches V–S"}, {"frequency_cm-1": 333, "symmetry": "Au", "allowed_in": "infrared", "gruneisen_parameter": 1.17, "slope_cm-1_per_GPa": 5.6, "kinetic_energy_and_motion": "S 90%; stretches V–S"}, {"frequency_cm-1": 339, "symmetry": "Au", "allowed_in": "infrared", "gruneisen_parameter": 1.32, "slope_cm-1_per_GPa": 6.5, "kinetic_energy_and_motion": "S 60%, V 40%; stretches V–S"}, {"frequency_cm-1": 339, "symmetry": "Ag", "allowed_in": "Raman", "gruneisen_parameter": 0.9, "slope_cm-1_per_GPa": 4.4, "kinetic_energy_and_motion": "S 86%; stretches V–S"}, {"frequency_cm-1": 342, "symmetry": "Bu", "allowed_in": "infrared", "gruneisen_parameter": 1.44, "slope_cm-1_per_GPa": 7.1, "kinetic_energy_and_motion": "S 71%, V 29%; stretches V–S"}, {"frequency_cm-1": 343, "symmetry": "Bg", "allowed_in": "Raman", "gruneisen_parameter": 0.91, "slope_cm-1_per_GPa": 4.5, "kinetic_energy_and_motion": "S 52%, V 48%; stretches V–S"}, {"frequency_cm-1": 345, "symmetry": "Bu", "allowed_in": "infrared", "gruneisen_parameter": 0.72, "slope_cm-1_per_GPa": 3.6, "kinetic_energy_and_motion": "S 66%, V 34%; stretches V–S"}, {"frequency_cm-1": 351, "symmetry": "Ag", "allowed_in": "Raman", "gruneisen_parameter": 1.47, "slope_cm-1_per_GPa": 7.4, "kinetic_energy_and_motion": "S 95%; stretches V–S"}, {"frequency_cm-1": 407, "symmetry": "Ag", "allowed_in": "Raman", "gruneisen_parameter": 0.58, "slope_cm-1_per_GPa": 3.4, "kinetic_energy_and_motion": "S 62%, V 38%; stretches V–S"}, {"frequency_cm-1": 434, "symmetry": "Bu", "allowed_in": "infrared", "gruneisen_parameter": 0.54, "slope_cm-1_per_GPa": 3.4, "kinetic_energy_and_motion": "S 56%, V 44%; stretches V–S"}], "bulk_modulus_GPa": 69, "percent_change_of_axes_for_1_percent_of_volume": {"a": 0.42, "b": 0.3, "c": 0.35}}, "structure": {"cell": {"a": 11.394, "b": 6.846, "c": 8.06, "beta": 134.03}, "sites": [["V", "2a", 0, 0, 0], ["V", "4h", 0, 0.2804, 0.5], ["V", "4i", 0.2776, 0, 0.0348], ["S", "4i", 0.0143, 0, 0.3187], ["S", "4i", 0.4437, 0, 0.6578], ["S", "8j", 0.2101, 0.2457, 0.1675]], "relaxed_in": "r²SCAN", "starting_structure": "a calculated one from the Materials Project"}, "ground_state": {"method": "r²SCAN", "program": "dft", "energy_above_hull_meV_per_atom": 0, "magnetic_order": "antiferromagnetic"}, "notes_on_the_results": {"notes": ["A separate calculation of its harmonic spectrum, by frozen waves, found no imaginary mode at its own wavevectors.", "The remaining notes are on the crystal's structure and ground state.", "Only estimates put some other structures of this formula higher, so one may still be lower. They rest partly on a stored DFT result in the DFT code's r²SCAN+rVV10, shifted by a fit to the scale of the DFT code's r²SCAN, and partly on a structure that a learned potential relaxed, and DFT didn't.", "In its magnetic order, a distortion strains the crystal by up to 0.9% and shifts atoms by up to 0.07 Å, which is averaged out in the structure that is given.", "Calculated moments can open a gap as narrow as this crystal's in one that is really a metal, as r²SCAN's do in TaSe₂, though a real gap may also be wider."]}, "run_times": {"this_property": ["r²SCAN relaxation in a fixed cell, 9 runs (26 atoms, 100 k-points, spin-polarised): from 28 s (1 step) to 1.7 min (5 steps) on 16 vCPUs (AMD EPYC), summing to 9.5 min.", "r²SCAN finite-difference Γ-point phonons with their ground state, 3 runs (26 atoms, 100 k-points, spin-polarised): 72 min to 2.0 h each on 16 vCPUs, summing to 4.5 h.", "Together these used 75 vCPU-hours."]}}